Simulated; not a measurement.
{"formula": "AgAsO3", "space_group": "C2/m", "property": "elastic stiffness", "method": {"name": "r²SCAN, from the stresses under strains of about 1% with the atoms relaxed, at 0 K", "program": "dft", "known_error": "In our tests of r²SCAN on semiconductors and insulators without moments, the bulk modulus was typically 6% from the measured one (167 crystals), and the shear modulus 4%, mostly too high (57)."}, "notes": ["The constants are the independent ones, in Voigt's notation, with x along a and y in the plane of a and b.", "The remaining notes are on the crystal's structure and ground state.", "r²SCAN puts Cu's and Ag's filled d levels too high, so such a compound's gap is typically 0.8 to 1.5 eV too narrow, and can close."], "caution": "The crystal's structure or ground state is in some doubt; see the notes after the results.", "structure": {"cell": {"a": 4.998, "b": 8.443, "c": 6.243, "beta": 112.3}, "sites": [["Ag", "4i", 0.2101, 0, 0.4165], ["As", "4g", 0, 0.3299, 0], ["O", "4i", 0.3041, 0, 0.8196], ["O", "8j", 0.2218, 0.3085, 0.8219]], "relaxed_in": "r²SCAN", "starting_structure": "a calculated one from the Open Quantum Materials Database"}, "values": {"bulk_modulus_GPa": null, "shear_modulus_GPa": null, "young_modulus_GPa": null, "poisson_ratio": null, "elastically_stable": false, "elastic_constants_GPa": {"C11": 306, "C12": 117, "C13": 67.6, "C22": 236, "C23": 56.4, "C33": 165, "C44": -13.6, "C55": 27.8, "C66": 63.1, "C15": 4.1, "C25": -10.4, "C35": -7.6, "C46": 7.5}, "density_g_per_cm3": 6.29}, "ground_state": {"method": "r²SCAN", "program": "dft", "energy_above_hull_meV_per_atom": 7, "magnetic_order": "none"}, "notes_on_the_results": {"notes": ["The crystal is mechanically unstable, and has no moduli: a strain in the proportions ε₄ = 1, ε₆ = −0.1 lowers its energy.", "The remaining notes are on the crystal's structure and ground state.", "The crystal lies 7 meV per atom above another structure of this formula, one from the Materials Project in space group R-3."]}, "run_times": {"this_property": ["r²SCAN relaxation in a fixed cell for the elastic constants, 9 runs (10 atoms, 450 k-points): from 12 s (2 steps) to 26 s (5 steps) on 16 vCPUs (AMD EPYC), summing to 3.0 min.", "r²SCAN single point for the elastic constants (10 atoms, 450 k-points): 21 s on 4 vCPUs (AMD EPYC).", "Together these used 50 vCPU-minutes."]}}